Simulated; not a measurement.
{"molecule": "TaHF4", "what": "The cross section and rate for the ionisation of tetrafluorohydridotantalum by electrons, with its polarisability, in the gas", "formula": "HF4Ta", "about": "Each species is calculated as one molecule in vacuum, in its lowest form found. Molecules are chosen to fill series, and some have never been made.", "series": ["The ions of MHF4, in the gas", "The ions of TaF4X, in the gas", "The ions of TaH₅₋ₙFₙ, in the gas", "The ions of TaHFₙ, in the gas"], "method": {"structure": "The lowest form found of the neutral, a singlet, from starts that the learned potential OrbMol-v2 proposed. It was relaxed in ωB97X-D3(BJ), in PySCF.", "cross_section": "The binary-encounter-Bethe (BEB) model of Kim and Rudd (Phys. Rev. A 50, 3954), a formula with no fitted constant, on the binding and kinetic energies of Hartree–Fock orbitals from PySCF 2.15.1. Those are in def2-TZVP. The level with the largest share (98%) of the orbital that ωB97X-D3(BJ)'s ion lacks is moved to ωB97M-V's vertical ionisation energy, as is any that lies above that, and the others keep Hartree–Fock's energies, which are often too deep. The rates depend strongly on those levels, so they're rougher than the peak. It's the total over all the ions that a collision gives, but leaves out excitation followed by autoionisation. Orbitals of like energies are listed together. Atoms beyond Ne have that basis uncontracted, and SBKJC core potentials, after Huo and Kim (Chem. Phys. Lett. 319, 576). Ionisation from those cores is left out.", "on_G₀W₀'s_levels": "The same sum, on ωB97X-D3(BJ)'s orbitals in that basis, with their binding energies from PySCF's G₀W₀ (density-fitted, by analytic continuation), and with no level moved. Each estimates a band of the photoelectron spectrum, without spin–orbit coupling, though beyond about 20 eV a real band often breaks up into satellites. Levels that DFT puts deeper than 40 eV only keep DFT's energies, and are marked so. A level's make-up is Löwdin's, in the free atoms' orbitals.", "dipole_and_polarisability": "ωB97M-V without its VV10 term, in PySCF, with all electrons in x2c-TZVPPall and diffuse functions. The polarisability is the electronic part alone, from the dipole in small static fields."}, "checks_against_measurements": ["On 1 measured peak cross section of a transition metal's compound, BEB on Hartree–Fock's levels is off by 0.30 Å² (2.0%), but that is too few to judge. BEB on G₀W₀'s levels is off by 9.7%.", "The rates, and the cross sections away from the peak, aren't checked.", "On 23 measured first photoelectron bands of transition metals' compounds (mostly closed shells), G₀W₀ is off by a mean of 0.25 eV (2.6%) and at most 0.7 eV, which passes the limit of 5% that was set beforehand. Their deeper levels aren't checked.", "On 16 measured polarisabilities (of hydrides, halides, three metallocenes and OsO4), ωB97M-V is off by a mean of 0.31 Å³ (3.6%), which passes the limit of 6% that was set beforehand, as do its trends. It had no case like this one, so this counts as unchecked."], "vertical_ionisation_energy_eV": {"ωB97M-V": 12.94, "PBE0-D3(BJ)": 12.69, "r²SCAN-D4": 12.44, "B2GP-PLYP-D3(BJ)": 12.76, "CCSD(T)": 12.86}, "Hartree–Fock_orbitals_[binding_eV,kinetic_eV,electrons]": [[14.0, 29.6, 2, "moved to the ionisation energy"], [17.8, 86.4, 6], [18.1, 80.8, 4], [18.8, 81.1, 4], [19.5, 78.4, 4], [20.1, 76.1, 4], [20.6, 79.0, 2], [42.0, 107.8, 2], [43.1, 105.5, 4], [43.7, 104.8, 2], [54.3, 47.9, 6], [92.9, 36.2, 2], [716.2, 1013.4, 8]], "BEB_cross_section_Å²": {"15 eV": 0.154, "20 eV": 0.737, "30 eV": 3.03, "50 eV": 5.52, "70 eV": 6.66, "100 eV": 7.25, "200 eV": 6.77, "500 eV": 4.53, "1000 eV": 2.9}, "its_peak": {"eV": 118, "Å²": 7.31}, "BEB_rate_coefficient_for_Maxwellian_electrons_m³_per_s": {"kT = 2 eV": {"value": 2.2e-17, "with_the_methods'_highest_and_lowest_ionisation_energies": [2.2e-17, 2.8e-17]}, "kT = 3 eV": {"value": 3.1e-16, "with_the_methods'_highest_and_lowest_ionisation_energies": [3.1e-16, 3.7e-16]}, "kT = 5 eV": {"value": 3.5e-15, "with_the_methods'_highest_and_lowest_ionisation_energies": [3.5e-15, 3.8e-15]}, "kT = 10 eV": {"value": 2.9e-14, "with_the_methods'_highest_and_lowest_ionisation_energies": [2.9e-14, 3e-14]}}, "on_G₀W₀'s_levels": {"G₀W₀_levels_[binding_eV,kinetic_eV,electrons,make-up]": [[12.9, 36.4, 2, "49% H 1s, 20% Ta 5d"], [15.4, 90.5, 4, "98% F 2p"], [15.7, 85.3, 4, "98% F 2p"], [15.8, 76.0, 2, "89% F 2p"], [16.2, 85.4, 2, "98% F 2p"], [16.8, 75.6, 4, "85% F 2p"], [17.3, 80.6, 2, "83% F 2p"], [17.6, 70.3, 2, "78% F 2p, 21% Ta 5d"], [17.7, 80.1, 2, "87% F 2p"], [18.1, 79.5, 2, "81% F 2p"], [36.3, 110.4, 2, "95% F 2s"], [37.3, 106.8, 6, "87% F 2s"], [48.7, 46.9, 6, "94% Ta 5p", "DFT's"], [82.9, 36.6, 2, "98% Ta 5s", "DFT's"], [674.5, 1012.9, 8, "100% F 1s", "DFT's"]], "BEB_cross_section_Å²": {"15 eV": 0.142, "20 eV": 1.43, "30 eV": 4.18, "50 eV": 6.99, "70 eV": 8.24, "100 eV": 8.8, "200 eV": 8.04, "500 eV": 5.3, "1000 eV": 3.37}, "its_peak": {"eV": 110, "Å²": 8.83}, "BEB_rate_coefficient_for_Maxwellian_electrons_m³_per_s": {"kT = 2 eV": 3.2e-17, "kT = 3 eV": 4.9e-16, "kT = 5 eV": 5.2e-15, "kT = 10 eV": 3.9e-14}, "agreement": "Its first level, at 12.89 eV, is within 1% of ωB97M-V's vertical ionisation energy. Its peak is 21% above that on Hartree–Fock's levels, and its rate at kT = 3 eV is 55% above theirs."}, "in_ωB97M-V": {"dipole_moment_D": 0.05, "mean_polarisability_Å³": 6.16}, "atoms_in_ωB97X-D3(BJ)_Å": "Ta 0.000 0.000 0.000; H -0.521 0.853 -1.429; F -0.096 1.689 0.808; F -1.334 -0.690 1.085; F 1.828 -0.119 0.274; F -0.018 -1.501 -1.124", "run_times": ["ωB97X-D3(BJ) relaxations of a neutral species, with its vibrations, and its single points in four functionals and with spin–orbit coupling, and its ions at that structure, its Hartree–Fock orbitals and its dipole in small fields, in PySCF (6 atoms): 628 s on 4 vCPUs (AMD EPYC).", "ωB97X-D3(BJ) single points of a neutral and its cation, with the neutral's Hartree–Fock orbitals and G0W0 levels, in PySCF (6 atoms): 30 s on 4 vCPUs (Intel Xeon)."]}